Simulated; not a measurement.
{"formula": "Cu2Zn3(SO4)2(OH)6·4H2O", "space_group": "P-1", "property": "band gap", "method": {"name": "HSE06, without phonons or spin–orbit coupling", "program": "dft", "known_error": "In our tests on nine magnetic oxides of copper, HSE06's gap was always wider than the measured one, by 1.4 eV on average."}, "notes": ["The least direct gap is taken within one spin.", "Excitations within a partly filled d shell can absorb light far below this gap.", "Coordinates of k are in the reciprocal axes of the conventional cell.", "The remaining notes are on the crystal's structure and ground state.", "r²SCAN can choose the wrong magnetic order, or give one to a crystal that really has none."], "values": {"band_gap_eV": 4.52, "gap_type": "indirect", "valence_top_at": "zone-boundary point k = (0, 0, 0.5)", "conduction_bottom_at": "zone-boundary point k = (0.5, −0.5, 0)", "least_direct_gap_eV": 4.56, "least_direct_gap_at": "zone-boundary point k = (0, 0, 0.5)", "sizes_of_the_largest_moments_within_atomic_spheres_μB": {"Cu": 0.77}}, "structure": {"cell": {"a": 5.387, "b": 6.344, "c": 10.511, "alpha": 94.97, "beta": 88.8, "gamma": 90.39}, "sites": [["Cu", "1a", 0, 0, 0], ["Cu", "1c", 0, 0.5, 0], ["Zn", "1b", 0, 0, 0.5], ["Zn", "2i", 0.49, 0.7498, 0.0037], ["H", "2i", 0.1041, 0.7879, 0.1792], ["H", "2i", 0.1827, 0.3347, 0.6362], ["H", "2i", 0.2177, 0.6468, 0.4351], ["H", "2i", 0.3257, 0.4977, 0.8219], ["H", "2i", 0.3095, 0.9899, 0.8191], ["H", "2i", 0.345, 0.73, 0.5657], ["H", "2i", 0.4142, 0.1994, 0.5861], ["S", "2i", 0.2319, 0.2971, 0.2807], ["O", "2i", 0.0707, 0.4715, 0.3353], ["O", "2i", 0.1344, 0.7658, 0.0881], ["O", "2i", 0.1511, 0.0942, 0.3283], ["O", "2i", 0.21, 0.2762, 0.1387], ["O", "2i", 0.2419, 0.1904, 0.618], ["O", "2i", 0.2834, 0.7746, 0.4842], ["O", "2i", 0.3203, 0.4839, 0.9129], ["O", "2i", 0.3219, 0.997, 0.9109], ["O", "2i", 0.4931, 0.3457, 0.3129]], "relaxed_in": "r²SCAN", "starting_structure": "a measured one from the Crystallography Open Database"}, "ground_state": {"method": "r²SCAN", "program": "dft", "energy_above_hull_meV_per_atom": 2, "band_gap_eV": 1.88, "magnetic_order": "ferrimagnetic"}, "notes_on_the_results": {"notes": ["Both edges belong to the spin of the positive moments.", "The remaining notes are on the crystal's structure and ground state.", "Its opposed Cu moments are equal, as in an antiferromagnet, and it counts as ferrimagnetic only because no symmetry relates their sites."]}, "run_times": {"this_property": ["HSE06 single point with band energies (39 atoms, 24 k-points, bands at 6 k-points, spin-polarised): 1.7 min on 16 vCPUs (AMD EPYC)."]}}